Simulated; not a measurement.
{"material": "amorphous Ta₀.₆B₀.₄O₂.₁ on 4H-SiC", "family": "amorphous insulators on GaN and silicon carbide", "design": {"channel": "4H-SiC", "host": "Ta", "guest": "B", "share": 0.4, "nitrogen": 0}, "what": "one cell of amorphous Ta₀.₆B₀.₄O₂.₁", "formula": "Ta20B14O71", "method": "Quenched from the melt with the learned potential PET-MAD, which also gave the vibrations, and relaxed with its cell in r²SCAN (our DFT code). The gap with vibrations is from one snapshot, so its difference from the gap at rest is noisy. A gap is at Γ. It passes over one filled level for every 20 anions, and up to as many empty ones that are spread over fewer than ten atoms. The optical permittivity is from r²SCAN in VASP.", "check_against_measurements": {"summary": "Barriers for holes were compared with 18 photoemission values from three groups, mostly of simple oxides on GaN. A change of insulator within one group's values was 0.63 eV off, against 1.03 eV for predicting no change, but among the metal oxides alone it was hardly better than predicting no change. Barriers for electrons failed the same check (1.6 eV off, no better than no change), and oxynitrides, the interface's own dipole and the other properties are unchecked.", "properties": {"barrier for holes": {"bar": "missed, with an error in a change of 0.63 eV, where 0.5 was allowed and predicting no change gives 1.03", "least_change_taken_as_resolved": "0.65 eV"}}, "failed": {"barrier for electrons": "an error in a change of 1.63 eV, against a bar of 0.50 and 1.60 for predicting no change"}}, "known_limit": "Against 12 measured cases on GaN and SiC, ten of this method's conduction edges were within about 0.8 eV, as often high as low. MgO's was about 3 eV too low, and that of an oxide of Al and Ti 1.5 eV too high. So a change in the barrier for electrons between insulators was no better than predicting none.", "caveats": ["By our own rule, a cell is partly crystallised if its cations' strongest Bragg peak is over half a perfect crystal's. Glassy ones have 0.15 to 0.4 of it, and some lie between.", "The hybrid's gaps of these glasses can miss those of real films by about 2 eV either way. Silica's is 9.9 eV against a measured 8.9 (Afanas'ev and Stesmans, 2000), and MgO's barriers on GaN are 2.3 eV for holes and 0.1 for electrons, against a measured 1.2 and 2.8 (Supardan and colleagues, 2019)."], "quench_ps": 13.8, "partly_crystallised": false, "density_g_cm3": 5.07, "optical_permittivity_zz": 3.06, "gap_ev": {"r2scan": 4.165, "hse06": 5.265, "dielectric_dependent_pbe0": 6.766, "dielectric_dependent_pbe0_with_vibrations": 6.715}, "cations": {"B": {"anions_around": 3.0, "median_bond_angstrom": 1.366}, "Ta": {"anions_around": 5.55, "median_bond_angstrom": 1.955}}, "largest_force_left_ev_angstrom": 0.026, "structure_from_learned_potential": {"lattice_angstrom": [[11.673, 0.0, 0.0], [0.0, 11.673, 0.0], [0.0, 0.0, 11.673]], "sites_fractional": [["O", 0.101, 0.43, 0.5604], ["B", 0.4556, 0.5139, 0.7712], ["Ta", 0.495, 0.2084, 0.3781], ["O", 0.7457, 0.3686, 0.8133], ["B", 0.0232, 0.9449, 0.219], ["B", 0.0271, 0.6537, 0.6501], ["O", 0.8348, 0.2069, 0.1852], ["O", 0.129, 0.9011, 0.2426], ["O", 0.215, 0.7237, 0.4168], ["O", 0.4976, 0.9595, 0.5476], ["O", 0.4373, 0.231, 0.9869], ["O", 0.3456, 0.8369, 0.321], ["O", 0.6483, 0.1392, 0.4254], ["Ta", 0.6747, 0.4416, 0.4827], ["O", 0.1992, 0.4388, 0.2997], ["Ta", 0.5692, 0.1656, 0.0537], ["B", 0.0909, 0.4493, 0.6758], ["Ta", 0.9138, 0.667, 0.8576], ["B", 0.2863, 0.7337, 0.3265], ["B", 0.2842, 0.8638, 0.0391], ["O", 0.203, 0.0597, 0.407], ["O", 0.4662, 0.741, 0.4833], ["O", 0.3108, 0.3632, 0.0902], ["O", 0.5529, 0.1872, 0.207], ["O", 0.1039, 0.1202, 0.8174], ["B", 0.1446, 0.8129, 0.8865], ["Ta", 0.6575, 0.5712, 0.189], ["O", 0.8045, 0.7633, 0.9147], ["O", 0.3163, 0.9426, 0.1155], ["O", 0.2494, 0.135, 0.1897], ["O", 0.3234, 0.9652, 0.7231], ["O", 0.6185, 0.5973, 0.5618], ["O", 0.9133, 0.1602, 0.4213], ["O", 0.7662, 0.6105, 0.7694], ["O", 0.8957, 0.5302, 0.9378], ["Ta", 0.9697, 0.212, 0.2721], ["O", 0.6497, 0.3896, 0.6387], ["Ta", 0.7612, 0.6663, 0.6106], ["Ta", 0.2675, 0.9975, 0.2636], ["O", 0.3671, 0.5461, 0.9922], ["O", 0.048, 0.5554, 0.7134], ["O", 0.7301, 0.1444, 0.0242], ["O", 0.8374, 0.9172, 0.3749], ["Ta", 0.1692, 0.2112, 0.7203], ["Ta", 0.4317, 0.0802, 0.662], ["O", 0.9504, 0.3781, 0.3283], ["O", 0.5887, 0.8244, 0.9504], ["O", 0.1162, 0.3677, 0.7522], ["O", 0.1853, 0.8725, 0.9778], ["Ta", 0.4509, 0.3973, 0.0011], ["O", 0.0545, 0.597, 0.3949], ["O", 0.1249, 0.2463, 0.3829], ["O", 0.3499, 0.766, 0.0285], ["O", 0.5082, 0.4912, 0.1412], ["O", 0.6617, 0.5768, 0.9735], ["Ta", 0.0762, 0.4358, 0.3986], ["O", 0.0919, 0.6964, 0.5665], ["B", 0.807, 0.9091, 0.4869], ["Ta", 0.7753, 0.8543, 0.2336], ["O", 0.4156, 0.5335, 0.6617], ["O", 0.3038, 0.6516, 0.2449], ["O", 0.5408, 0.0087, 0.0206], ["Ta", 0.4032, 0.6415, 0.1151], ["O", 0.546, 0.7003, 0.1572], ["O", 0.614, 0.3422, 0.0067], ["O", 0.1929, 0.8156, 0.7814], ["O", 0.7599, 0.4654, 0.1312], ["O", 0.3275, 0.1947, 0.729], ["O", 0.5118, 0.6138, 0.8094], ["O", 0.5518, 0.0989, 0.7467], ["B", 0.2941, 0.8559, 0.7354], ["Ta", 0.4902, 0.8901, 0.4073], ["Ta", 0.4847, 0.6843, 0.6338], ["O", 0.0484, 0.7439, 0.9003], ["O", 0.7767, 0.3275, 0.4588], ["O", 0.6954, 0.9091, 0.1041], ["O", 0.9292, 0.8823, 0.1823], ["O", 0.622, 0.7591, 0.7032], ["O", 0.6571, 0.5376, 0.3409], ["O", 0.5527, 0.3548, 0.4181], ["O", 0.8226, 0.5474, 0.5299], ["O", 0.7841, 0.8, 0.5269], ["O", 0.8584, 0.299, 0.0077], ["Ta", 0.7801, 0.1613, 0.5112], ["B", 0.1197, 0.6718, 0.4559], ["B", 0.8108, 0.2129, 0.0713], ["Ta", 0.6477, 0.6988, 0.8688], ["O", 0.3603, 0.2728, 0.3183], ["O", 0.7743, 0.2299, 0.662], ["O", 0.7687, 0.6988, 0.2126], ["O", 0.1344, 0.1625, 0.5689], ["O", 0.0102, 0.0609, 0.2324], ["O", 0.798, 0.002, 0.5557], ["B", 0.1558, 0.1544, 0.4541], ["B", 0.7221, 0.3263, 0.7061], ["O", 0.4494, 0.4192, 0.8368], ["O", 0.4268, 0.0297, 0.3323], ["B", 0.6079, 0.9139, 0.0255], ["O", 0.4375, 0.1745, 0.5226], ["Ta", 0.7672, 0.4239, 0.9652], ["Ta", 0.2357, 0.2989, 0.2121], ["O", 0.3683, 0.7726, 0.6974], ["O", 0.9327, 0.713, 0.6901], ["O", 0.6274, 0.8714, 0.3304], ["O", 0.0782, 0.2788, 0.1678]]}, "structure_after_r2scan": {"lattice_angstrom": [[11.829, -0.317, -0.1], [-0.317, 11.903, -0.301], [-0.1, -0.301, 11.43]], "sites_fractional": [["O", 0.099, 0.4277, 0.5518], ["B", 0.4564, 0.5178, 0.77], ["Ta", 0.4969, 0.2058, 0.3764], ["O", 0.7397, 0.3805, 0.8157], ["B", 0.0278, 0.9325, 0.2247], ["B", 0.0202, 0.6428, 0.6483], ["O", 0.849, 0.1747, 0.1572], ["O", 0.1325, 0.8926, 0.2425], ["O", 0.2149, 0.7197, 0.4268], ["O", 0.5056, 0.9724, 0.5572], ["O", 0.4342, 0.2272, 0.9656], ["O", 0.3442, 0.8366, 0.338], ["O", 0.6522, 0.1454, 0.4046], ["Ta", 0.6774, 0.4512, 0.48], ["O", 0.2091, 0.4211, 0.2921], ["Ta", 0.5595, 0.164, 0.0356], ["B", 0.0888, 0.4483, 0.6703], ["Ta", 0.9136, 0.6695, 0.8668], ["B", 0.2851, 0.7329, 0.3358], ["B", 0.2945, 0.8472, 0.0383], ["O", 0.2108, 0.0619, 0.408], ["O", 0.4727, 0.7496, 0.493], ["O", 0.3167, 0.3405, 0.0898], ["O", 0.5433, 0.1928, 0.1921], ["O", 0.0951, 0.1325, 0.8131], ["B", 0.1537, 0.8099, 0.8776], ["Ta", 0.6461, 0.5774, 0.1906], ["O", 0.813, 0.7653, 0.9322], ["O", 0.3327, 0.9188, 0.1259], ["O", 0.2538, 0.1133, 0.1813], ["O", 0.325, 0.9652, 0.7108], ["O", 0.6181, 0.6053, 0.5671], ["O", 0.9064, 0.1687, 0.4106], ["O", 0.7646, 0.619, 0.7742], ["O", 0.8907, 0.5382, 0.9458], ["Ta", 0.9753, 0.1954, 0.2583], ["O", 0.6507, 0.4044, 0.6361], ["Ta", 0.7616, 0.6813, 0.6167], ["Ta", 0.2744, 0.9888, 0.266], ["O", 0.3506, 0.5244, 0.9939], ["O", 0.0415, 0.5487, 0.7095], ["O", 0.7163, 0.1554, 0.0014], ["O", 0.8436, 0.9164, 0.3896], ["Ta", 0.1645, 0.2171, 0.7165], ["Ta", 0.4312, 0.0892, 0.6696], ["O", 0.9604, 0.3619, 0.306], ["O", 0.5977, 0.8238, 0.9666], ["O", 0.1191, 0.3724, 0.7462], ["O", 0.2041, 0.8702, 0.9706], ["Ta", 0.446, 0.3908, 0.9933], ["O", 0.0652, 0.5807, 0.3768], ["O", 0.1268, 0.236, 0.3736], ["O", 0.3436, 0.7454, 0.0201], ["O", 0.5001, 0.4916, 0.1366], ["O", 0.6642, 0.5826, 0.9846], ["Ta", 0.0838, 0.4245, 0.3853], ["O", 0.0774, 0.6822, 0.5591], ["B", 0.8056, 0.9241, 0.5017], ["Ta", 0.7762, 0.861, 0.2424], ["O", 0.414, 0.5405, 0.6611], ["O", 0.299, 0.6527, 0.248], ["O", 0.5394, 0.004, 0.0236], ["Ta", 0.3922, 0.6317, 0.1149], ["O", 0.5335, 0.6979, 0.1603], ["O", 0.6071, 0.3503, 0.0025], ["O", 0.1957, 0.8153, 0.7686], ["O", 0.7515, 0.4743, 0.1433], ["O", 0.3195, 0.195, 0.7228], ["O", 0.5154, 0.6166, 0.8173], ["O", 0.537, 0.1143, 0.7767], ["B", 0.3004, 0.8571, 0.7311], ["Ta", 0.4943, 0.8942, 0.4162], ["Ta", 0.4897, 0.6897, 0.6419], ["O", 0.0572, 0.7428, 0.8971], ["O", 0.7789, 0.3426, 0.4564], ["O", 0.6974, 0.9292, 0.1208], ["O", 0.9302, 0.8701, 0.1898], ["O", 0.6283, 0.7644, 0.7181], ["O", 0.6427, 0.5462, 0.3441], ["O", 0.5584, 0.3534, 0.4101], ["O", 0.815, 0.5683, 0.5203], ["O", 0.7874, 0.8229, 0.5552], ["O", 0.8482, 0.3106, 0.0143], ["Ta", 0.7771, 0.1765, 0.5007], ["B", 0.1187, 0.6597, 0.4512], ["B", 0.8063, 0.2114, 0.0558], ["Ta", 0.6539, 0.7015, 0.8824], ["O", 0.3587, 0.2574, 0.3245], ["O", 0.7621, 0.2449, 0.6568], ["O", 0.7543, 0.7088, 0.2167], ["O", 0.122, 0.1635, 0.5625], ["O", 0.0167, 0.0459, 0.2423], ["O", 0.7871, 0.0248, 0.5559], ["B", 0.1549, 0.1514, 0.4489], ["B", 0.7164, 0.3401, 0.7035], ["O", 0.4504, 0.4219, 0.8277], ["O", 0.4326, 0.0277, 0.3375], ["B", 0.6113, 0.9208, 0.0385], ["O", 0.4579, 0.1795, 0.531], ["Ta", 0.7609, 0.4305, 0.9754], ["Ta", 0.2406, 0.2762, 0.2083], ["O", 0.38, 0.7784, 0.7114], ["O", 0.934, 0.7045, 0.6946], ["O", 0.6303, 0.8774, 0.3422], ["O", 0.0866, 0.2514, 0.1526]]}, "run_times": ["r²SCAN and HSE06 on the channel's crystal in our DFT code (8 atoms): 8 s on 16 vCPUs (Intel Xeon).", "melt, quench and vibrations of the glass with PET-MAD, 6 runs (105 atoms): 1,685 to 2,879 s each on 4 vCPUs (AMD EPYC).", "r²SCAN relaxation of the glass in our DFT code, 6 runs (105 atoms): 260 to 585 s each on 16 vCPUs (AMD EPYC, Intel Xeon).", "levels of the glass in our DFT code, once with HSE06 and twice with dielectric-dependent PBE0, 6 runs (105 atoms): 234 to 442 s each on 16 vCPUs (AMD EPYC).", "melt and quench of the insulator on the channel with PET-MAD, 10 runs (279 atoms): 723 to 2,339 s each on 16 vCPUs (AMD EPYC, Intel Xeon).", "r²SCAN relaxation of the stack in our DFT code, 10 runs (375 atoms): 193 to 416 s each on 16 vCPUs (AMD EPYC, Intel Xeon)."]}